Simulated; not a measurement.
{"formula": "K5NpO5", "space_group": "C2", "property": "band gap", "method": {"name": "HSE06, without phonons or spin–orbit coupling", "program": "dft", "known_error": "We have no test on such magnets, and in our tests on four magnetic dioxides of actinides HSE06 missed the measured gap by 0.3 eV on average."}, "notes": ["Whether the gap is direct is judged in the zone of the magnetic cell, which is twice as large as the crystal's primitive cell and folds its bands.", "Spin–orbit coupling, which is left out, splits a partly filled f shell, and may change this gap markedly.", "The remaining notes are on the crystal's structure and ground state.", "A partly filled 5f shell has several states in r²SCAN, and a calculation can end in one that is up to 0.1 eV per atom above the lowest, with another gap and another ranking of the magnetic orders.", "The ground state's moments on neptunium are the spins alone, without the orbital moments that spin–orbit coupling brings. The real moments on neptunium, and their order, may be quite different, or they may vanish.", "r²SCAN puts the filled 5f levels of neptunium too high and the empty ones too low, so the real gap may be much wider than r²SCAN's, as it was by 1.5 to 2 eV in our tests of three dioxides.", "r²SCAN can choose the wrong magnetic order, or give one to a crystal that really has none."], "values": {"band_gap_eV": 2.12, "gap_type": "direct", "least_direct_gap_eV": 2.12, "band_gap_with_spin_orbit_eV": null}, "structure": {"cell": {"a": 11.875, "b": 5.419, "c": 7.247, "beta": 109.8}, "sites": [["K", "2a", 0, 0, 0], ["K", "4c", 0.1692, 0.5015, 0.3453], ["K", "4c", 0.1926, 0.5033, 0.8113], ["Np", "2b", 0, 0.9763, 0.5], ["O", "2b", 0, 0.5865, 0.5], ["O", "4c", 0.1287, 0.005, 0.3629], ["O", "4c", 0.1376, 0.0079, 0.7785]], "relaxed_in": "r²SCAN", "starting_structure": "a calculated one from the Alexandria database"}, "ground_state": {"method": "r²SCAN", "program": "dft", "energy_above_hull_meV_per_atom": 42, "band_gap_eV": 0.6, "band_gap_with_spin_orbit_eV": 0.51, "magnetic_order": "antiferromagnetic"}, "notes_on_the_results": {"notes": ["HSE06 with spin–orbit coupling isn't set up here for magnets. The change that the coupling makes in r²SCAN would leave a gap of 2.04 eV, but what it does to this partly filled shell there needn't hold in HSE06."]}, "run_times": {"this_property": ["HSE06 single point with band energies, 2 runs (22 atoms, 18 k-points, bands at 7 k-points, spin-polarised): 14 to 32 min each on 16 vCPUs (Intel Xeon).", "PBEsol+U single point, 2 runs (22 atoms, 8 k-points, spin-polarised): 33 s to 8.5 min each on 4 vCPUs (Intel Xeon).", "PBEsol+U search for the lowest filling of the orbitals (22 atoms, 8 k-points, spin-polarised, light settings): 7.3 min on 4 vCPUs (Intel Xeon).", "HSE06 single point with band energies, with its SCF unconverged (22 atoms, 18 k-points, bands at 7 k-points, spin-polarised): 2.7 min on 16 vCPUs (Intel Xeon).", "Together these used 14 vCPU-hours."]}}